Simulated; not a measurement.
{"formula": "ScHfNi2", "space_group": "Amm2", "property": "optical response and colour of a metal", "method": {"name": "r²SCAN", "program": "dft", "known_error": "In our tests on 21 metals, its reflectance near 633 nm missed the measured one by 4 percentage points in the median, but by 19 to 28 in copper, TiN and AuAl₂, and in an earlier test by 38 in VN."}, "notes": ["The spectrum is that of independent particles, without local fields or spin–orbit coupling. The free electrons' damping isn't calculated, but taken as 0.1 eV. The transitions between bands are smeared by 0.1 eV, and their lifetimes, which would smooth peaks and dips, are left out.", "A reflectance is a flat surface's at normal incidence, and the colour is that of its mirror reflection in daylight. They and ε are means over polarisations. The film is free-standing and has that mean ε, and the sunlight is AM1.5G. The sphere is far smaller than the wavelength, and a value for a range is a mean over photon energy.", "The lowest plasmon is taken as the first energy at which ε₁ rises through zero with an ε₂ under 2, or under 5 if that zero is sharp. The strongest peak of energy loss can lie far higher. Over 8 eV ε₁ often grazes zero, so the plasmon can be many eV wide, and another zero could have counted. Its energy hasn't been tested against measurement."], "caution": "The crystal's structure or ground state is in some doubt; see the notes after the results.", "values": {"unscreened_plasma_energy_of_free_electrons_eV": 4.02, "least_unscreened_plasma_energy_over_polarisations_eV": 3.51, "polarisation_of_plasmon_and_onset": "along a", "lowest_plasmon_eV": 14.89, "interband_onset_eV": null, "reflectance_percent": {"450 nm": 50, "550 nm": 53, "633 nm": 56, "650 nm": 56}, "permittivity_at_633_nm": {"ε1": -1.8, "ε2": 21}, "interband_ε2": {"0.5 eV": 73, "0.75 eV": 53, "1 eV": 35, "1.25 eV": 25, "1.5 eV": 22, "2 eV": 20, "3 eV": 13, "5 eV": 9.3}, "plasmonic_quality_−ε1/ε2_at_633_nm": 0.09, "colour_CIELAB": {"L*": 78, "a*": 0, "b*": 3, "C*": 3}, "sunlight_absorbed_by_an_opaque_piece_percent": 41, "daylight_through_a_10_nm_film_percent": 24, "width_of_hyperbolic_range_eV": 0.0, "absorption_of_a_small_sphere_in_water_um2_per_um3": {"400 to 700 nm": 16, "700 to 1350 nm": 5.6}, "mean_interband_ε2_from_800_to_2500_nm": 40}, "structure": {"cell": {"a": 4.175, "b": 3.26, "c": 9.447}, "sites": [["Sc", "2a", 0, 0, 0], ["Hf", "2b", 0.5, 0, 0.2795], ["Ni", "2a", 0, 0, 0.7224], ["Ni", "2b", 0.5, 0, 0.5609]], "relaxed_in": "r²SCAN", "starting_structure": "a calculated one from the Alexandria database"}, "ground_state": {"method": "r²SCAN", "program": "dft", "energy_above_hull_meV_per_atom": 15, "magnetic_order": "none"}, "notes_on_the_results": {"notes": ["The free electrons' plasma energy is 4.02 eV (4.3 along a, 4.2 along b and 3.5 along c). The plasmon is given for light polarised along a, where the crystal conducts best. That polarisation's ε₁ first rises through zero at 1.55 eV, but with an ε₂ of 16 that is too damped to count as a plasmon. The lowest zero that is sharp, or has little loss, is the plasmon at 14.89 eV.", "For light polarised along a, the ε₂ of the transitions between bands is already over 1 at 0.3 eV, the lowest energy that is looked at, so no onset is given. A clear window, in which it stays under 1 just above the plasmon, is looked for only where the plasmon lies under 5 eV.", "At 633 nm, by axis, ε is 0.98 + 17i along a, −6.9 + 22i along b and 0.47 + 25i along c. Depending on the polarisation, it reflects 50% along a, 62% along b and 57% along c, a contrast of 12 points.", "The absorption of a small sphere of it in water has no strong, clear peak between 0.5 and 5 eV, but rises to 55 μm² per μm³ by 5 eV. The sphere's plasmon needs ε₁ near −3.5 and a small ε₂.", "From 1.20 eV to 2.36 eV, ε₁ is negative for one polarisation and positive for another, and that is the widest of several such stretches. But to count as hyperbolic it has to be larger in size than ε₂ in both, and no such range is 0.05 eV wide. Within that stretch it comes nearest at 1.52 eV, where ε is −0.86 + 16i along a, −6.5 + 25i along b and 6.8 + 26i along c.", "The remaining notes are on the crystal's structure and ground state.", "Learned potentials relaxed some other structures of this formula and put them higher, and DFT didn't calculate them, so one may still be lower."]}, "run_times": {"this_property": ["r²SCAN single point with independent-particle optics (4 atoms, 900 k-points, 450-point k-mesh for the optics, 78 bands, k·p interpolation between the k-points): 69 s on 4 vCPUs (AMD EPYC)."]}}